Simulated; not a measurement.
{"formula": "Rb2BaCd2Se4", "space_group": "C2/m", "property": "spin–orbit splittings at the band edges", "method": {"name": "r²SCAN with spin–orbit coupling", "program": "dft", "known_error": "In our tests on 11 semiconductors with no atom heavier than tellurium, r²SCAN's split-off energies were typically 5% under the measured ones (in Carrier and Wei, arXiv:cond-mat/0403409), while its gaps are usually too narrow, and its spin splittings have had only one test against measurement (Sakano et al., arXiv:1205.3005)."}, "notes": ["The bands, and so the gap, were made self-consistent with spin–orbit coupling, with no atom moved.", "The crystal has an inversion, which with time reversal keeps every level twofold, so no band's spins are split.", "Coordinates of k are in the reciprocal axes of the conventional cell.", "The remaining notes are on the crystal's structure and ground state.", "The gap in r²SCAN+rVV10 is typically 20 to 30% too narrow, by our tests."], "values": {"r²SCAN_gap_without_the_coupling_eV": 1.67, "r²SCAN_gap_with_the_coupling_eV": 1.65, "valence_top_at": "near k = (1, 0.11, 0)", "conduction_bottom_at": "Γ", "valence_spin_splitting_meV": 0, "valence_spin_splitting_coefficient_α_eV_Å": 0, "conduction_spin_splitting_meV": 0, "conduction_spin_splitting_coefficient_α_eV_Å": 0}, "structure": {"cell": {"a": 17.082, "b": 4.445, "c": 8.353, "beta": 110.99}, "sites": [["Rb", "4i", 0.1237, 0, 0.5474], ["Ba", "2a", 0, 0, 0], ["Cd", "4i", 0.3274, 0, 0.023], ["Se", "4i", 0.2111, 0, 0.1821], ["Se", "4i", 0.4756, 0, 0.2557]], "relaxed_in": "r²SCAN+rVV10", "starting_structure": "a calculated one from the Alexandria database"}, "ground_state": {"method": "r²SCAN+rVV10", "program": "dft", "energy_above_hull_meV_per_atom": 17, "magnetic_order": "none"}, "notes_on_the_results": {"notes": ["Without the coupling, neither edge is a threefold level that lies clear of the other bands, so no split-off energy is given."]}, "run_times": {"this_property": ["r²SCAN single point, 2 runs (9 atoms): 12 s (36 k-points) and 31 s (144 k-points) on 4 vCPUs (Intel Xeon).", "r²SCAN single point with band energies (9 atoms, 36 k-points, bands at 86 k-points): 13 s on 16 vCPUs (Intel Xeon).", "r²SCAN single point with band energies, 2 runs (9 atoms, 36 k-points): 14 s (bands at 20 k-points) and 24 s (bands at 15 k-points) on 4 vCPUs (Intel Xeon).", "r²SCAN+SOC single point with band energies (9 atoms, 36 k-points, with a search for the band edges over many further k-points): 18 s on 16 vCPUs (Intel Xeon).", "Together these used 14 vCPU-minutes."]}}